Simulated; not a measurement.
{"formula": "CuCr2O5", "space_group": "C2/c", "property": "Bader charges", "method": {"name": "r²SCAN+U (U = 3 eV on Cu and 1 eV on Cr), with Bader's analysis of the density", "program": "our DFT code", "known_error": "In our tests on over 100 crystals, our DFT code's and VASP's mean charges of an element differed by 0.01 e in the median, and by about 0.3 e at most, in perchlorates, where our DFT code's match a calculation with all the electrons."}, "notes": ["Sites are numbered by element in the order of the structure's list, and are given only where an element's atoms differ by 0.05 e or more.", "A Bader charge is not an oxidation state: in a salt it's usually smaller, and in an alloy it also counts how the atoms share the space.", "Our own script averages the atoms' charges, and gives any maximum of the density on a bond between two like atoms of a non-metal or metalloid to those atoms.", "The remaining notes are on the crystal's structure and ground state.", "In our tests on ten oxides and oxychlorides of divalent Cu, the gap in r²SCAN with a U missed measured ones by 0.4 eV on average, and was from 1.0 too narrow to 0.4 too wide.", "r²SCAN+U can choose the wrong magnetic order, or give one to a crystal that really has none."], "values": {"mean_charges_e": {"Cu": 1.2, "Cr": 2.07, "O": -1.07}, "charges_of_unlike_sites_e": {"O1": -0.95, "O2": -1.08, "O3": -1.12}, "mean_basin_volumes_Å3": {"Cu": 10.3, "Cr": 6.9, "O": 11.0}}, "structure": {"cell": {"a": 10.276, "b": 4.888, "c": 6.99, "beta": 115.53}, "sites": [["Cu", "4a", 0, 0, 0], ["Cr", "8f", 0.1865, 0.4989, 0.3739], ["O", "4e", 0, 0.3946, 0.25], ["O", "8f", 0.1351, 0.1574, 0.9379], ["O", "8f", 0.1961, 0.3076, 0.6304]], "relaxed_in": "r²SCAN+U (U = 3 eV on Cu and 1 eV on Cr)", "starting_structure": "a calculated one from the Open Quantum Materials Database"}, "ground_state": {"method": "r²SCAN+U", "program": "our DFT code", "energy_above_hull_meV_per_atom": 124, "magnetic_order": "ferrimagnetic"}, "run_times": {"this_property": ["Our DFT code, r²SCAN+U single point with Bader charges (16 atoms, 240 k-points, spin-polarised): 26 s on 16 vCPUs (AMD EPYC)."]}}